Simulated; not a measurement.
{"material": "amorphous Si₈₂Al₁₈ oxynitride with 68% N", "family": "silicate glasses and oxynitrides", "design": {"base": "Si", "second": "Al", "second_percent": 18, "third": null, "third_percent": 0, "fourth": null, "fourth_percent": 0, "nitrogen": 68}, "nominal_atomic_percent": {"Al": 7.42, "N": 39.96, "O": 18.81, "Si": 33.81}, "method": "One cell of this glass, which learned potentials quenched from the melt and DFT then relaxed. One cell's values scatter about the glass's. Springs kept the hot anions from pairing. So fast a quench leaves more disorder than a real glass has, and the composition may really crystallise or unmix. VASP then calculated the cells in r²SCAN+rVV10 at one k-point, without spin. A cell counts as relaxed if no force is over 0.15 eV/Å. A learned potential proposes how the ions follow a strain or a field, and directions in which it slides are pinned. That can leave one cell's modulus a fifth too high. The moduli are Voigt's averages, an upper bound. Neighbours are counted within 1.32 times the cation's usual distance to its three nearest anions, and their means are over the cations. The mean bond length averages each kind of bond's median. The formation energy is from the elements' crystals and molecules, whose runs had their own cutoff and k-meshes, with no correction. The electrons' responses are plain r²SCAN's. The spectrum is of independent electrons on a finer mesh, with the empty bands raised by HSE06's shift. Tauc's line is fitted where α is 30,000 to 200,000 per cm, and no gap is given where it ends well below the cells' lowest transitions. The index is at 633 nm, from ε∞ in a finite field, with that spectrum's dispersion.", "check_against_measurements": {"summary": "Against measurements on dense films and bulk glasses of oxides and oxynitrides, this method's mean error, and its root-mean-square error in a change, were: density 1% low and 5% (45 cases); Young's modulus 18% low and 21% (29 cases); index 1% high and 3% (34 cases); dielectric constant κ 3% low and 37% (76 cases); Tauc gap 13% low and 23% (31 cases, and 1 with no value). Over amorphous materials of all sorts, they were 1% high and 2% for 50 bond lengths, and 1% high and 13% for 53 coordination numbers. No formation energy or thermal conductivity was compared.", "properties": {"density": {"bar": "met", "least_change_taken_as_resolved": "12%"}, "Young's modulus": {"bar": "missed, with an error in a change of 21% (23% among films), against a bar of 11% and 64% for predicting no change", "least_change_taken_as_resolved": "26%"}, "refractive index": {"bar": "missed, with an error in a change of 4.1% among films, against a bar of 3.5% and 19% for predicting no change", "least_change_taken_as_resolved": "7%"}, "dielectric constant κ": {"bar": "missed, with an error in a change of 37% (45% among films), against a bar of 15% and 90% for predicting no change", "least_change_taken_as_resolved": "57%"}, "Tauc gap": {"bar": "missed, with an error in a change of 23%, against a bar of 9% and 39% for predicting no change", "least_change_taken_as_resolved": "26%"}, "mean bond length": {"bar": "missed, with an error in a change of 2.7% among films, against a bar of 2% and 22% for predicting no change", "least_change_taken_as_resolved": "4%"}, "mean coordination number": {"bar": "missed, with an error in a change of 13% (15% among films), against a bar of 10% and 69% for predicting no change", "least_change_taken_as_resolved": "17%"}}}, "atoms_in_the_cell": {"Al": 7, "N": 39, "O": 18, "Si": 33}, "density_g_per_cm3": 2.889, "youngs_modulus_gpa": 199.373, "mean_coordination": 4.075, "mean_bond_length_angstrom": 1.741, "formation_energy_ev_per_atom": -1.625, "static_dielectric_constant": 7.242, "refractive_index": 1.882, "tauc_gap_ev": 4.935, "bulk_modulus_gpa": 134.765, "shear_modulus_gpa": 79.531, "electronic_dielectric_constant": 3.456, "hse06_gap_between_levels_at_gamma_ev": 4.456, "failures": [], "structure_from_the_learned_potential": {"cubic_cell_side_angstrom": 10.393, "positions_angstrom": {"Al": [[3.605, 2.384, 0.77], [1.527, 9.247, 9.478], [8.282, 4.959, 5.212], [0.514, 4.109, 9.241], [4.674, 0.006, 10.32], [2.131, 6.737, 2.985], [8.759, 8.389, 6.244]], "N": [[9.455, 5.327, 9.374], [8.099, 5.785, 3.388], [5.724, 9.474, 6.106], [1.32, 2.444, 4.256], [10.26, 4.132, 2.606], [4.156, 6.909, 1.991], [0.155, 8.823, 5.903], [3.177, 7.234, 4.415], [8.334, 9.503, 7.728], [2.561, 4.909, 2.794], [3.045, 9.069, 0.263], [5.889, 7.075, 4.488], [4.353, 6.667, 6.79], [1.42, 6.3, 6.13], [6.432, 1.022, 3.983], [9.028, 1.966, 4.021], [10.13, 1.14, 6.398], [9.224, 6.484, 6.06], [1.122, 2.387, 9.515], [5.732, 0.156, 8.711], [4.214, 6.694, 9.596], [0.105, 8.088, 9.474], [6.376, 7.685, 7.655], [7.114, 4.942, 0.677], [5.562, 8.847, 0.454], [1.032, 4.144, 7.531], [6.503, 5.222, 8.728], [4.806, 1.158, 1.414], [1.639, 10.315, 8.041], [9.555, 1.896, 1.131], [7.154, 2.317, 9.989], [8.217, 9.889, 0.199], [1.572, 5.52, 10.122], [7.888, 8.789, 4.642], [9.779, 4.022, 5.537], [5.102, 9.391, 3.434], [4.195, 4.235, 0.492], [1.956, 2.459, 1.643], [7.881, 7.504, 9.939]], "O": [[0.998, 0.013, 0.57], [3.212, 4.496, 5.773], [7.556, 3.205, 2.601], [7.048, 3.688, 5.096], [9.905, 6.531, 1.317], [5.463, 4.692, 2.869], [5.315, 2.95, 8.641], [3.391, 1.277, 9.713], [9.316, 1.158, 9.023], [2.145, 0.187, 5.429], [2.844, 2.246, 7.272], [7.449, 1.642, 7.256], [0.334, 6.632, 3.749], [1.484, 8.065, 2.066], [3.879, 1.559, 3.925], [3.482, 4.598, 8.343], [2.159, 0.006, 2.889], [7.365, 7.939, 2.171]], "Si": [[9.758, 5.76, 2.696], [4.968, 0.719, 3.007], [0.138, 6.466, 10.159], [6.352, 1.714, 8.55], [5.52, 7.717, 6.119], [3.208, 5.299, 9.766], [3.092, 6.159, 5.754], [0.959, 10.227, 6.45], [0.188, 5.144, 6.519], [5.325, 6.428, 8.267], [1.531, 3.55, 2.868], [2.212, 1.469, 8.556], [9.22, 2.762, 2.522], [6.149, 3.868, 9.84], [4.095, 5.11, 2.051], [8.866, 0.856, 7.512], [0.818, 1.716, 0.635], [8.414, 1.225, 0.009], [7.164, 8.583, 0.698], [6.98, 4.773, 2.313], [2.654, 3.849, 7.16], [6.411, 9.796, 4.583], [6.439, 9.41, 7.695], [10.225, 2.406, 5.179], [7.369, 2.379, 4.216], [8.903, 8.763, 9.385], [7.38, 7.468, 3.699], [4.268, 7.817, 0.477], [2.36, 1.076, 4.115], [4.563, 7.741, 3.547], [1.991, 9.485, 1.6], [0.324, 7.27, 5.354], [7.837, 5.803, 9.723]]}}, "structure_relaxed_by_dft": {"cubic_cell_side_angstrom": 10.388, "positions_angstrom": {"Al": [[3.604, 2.383, 0.769], [1.534, 9.226, 9.467], [8.268, 4.973, 5.226], [0.518, 4.108, 9.222], [4.669, 0.007, 10.312], [2.135, 6.738, 2.978], [8.76, 8.404, 6.213]], "N": [[9.451, 5.315, 9.364], [8.096, 5.786, 3.389], [5.751, 9.47, 6.109], [1.308, 2.439, 4.246], [10.249, 4.124, 2.61], [4.142, 6.912, 1.993], [0.159, 8.832, 5.881], [3.171, 7.239, 4.42], [8.34, 9.492, 7.722], [2.56, 4.911, 2.79], [3.039, 9.063, 0.266], [5.887, 7.084, 4.49], [4.352, 6.664, 6.784], [1.424, 6.304, 6.142], [6.42, 1.033, 3.975], [9.009, 1.965, 4.036], [10.133, 1.139, 6.402], [9.224, 6.494, 6.052], [1.115, 2.385, 9.502], [5.73, 0.155, 8.713], [4.196, 6.689, 9.591], [0.113, 8.075, 9.469], [6.352, 7.686, 7.678], [7.114, 4.928, 0.672], [5.555, 8.842, 0.444], [1.044, 4.133, 7.517], [6.483, 5.22, 8.73], [4.813, 1.163, 1.405], [1.647, 10.298, 8.034], [9.547, 1.886, 1.142], [7.149, 2.313, 9.989], [8.213, 9.873, 0.196], [1.57, 5.508, 10.109], [7.89, 8.804, 4.611], [9.761, 4.022, 5.554], [5.094, 9.394, 3.441], [4.199, 4.231, 0.492], [1.957, 2.458, 1.636], [7.886, 7.493, 9.932]], "O": [[0.994, 0.016, 0.562], [3.207, 4.494, 5.76], [7.542, 3.2, 2.604], [7.036, 3.703, 5.101], [9.903, 6.516, 1.321], [5.465, 4.698, 2.857], [5.308, 2.942, 8.638], [3.385, 1.266, 9.713], [9.312, 1.148, 9.028], [2.163, 0.185, 5.425], [2.853, 2.237, 7.27], [7.451, 1.638, 7.258], [0.341, 6.626, 3.754], [1.475, 8.055, 2.061], [3.872, 1.573, 3.909], [3.49, 4.6, 8.329], [2.162, 10.386, 2.887], [7.327, 7.904, 2.152]], "Si": [[9.754, 5.75, 2.704], [4.962, 0.724, 3.0], [0.135, 6.455, 10.155], [6.348, 1.711, 8.547], [5.522, 7.717, 6.127], [3.204, 5.288, 9.757], [3.092, 6.159, 5.755], [0.971, 10.222, 6.445], [0.195, 5.138, 6.522], [5.307, 6.418, 8.266], [1.529, 3.546, 2.865], [2.211, 1.463, 8.552], [9.214, 2.752, 2.534], [6.139, 3.862, 9.842], [4.092, 5.111, 2.05], [8.871, 0.851, 7.514], [0.814, 1.72, 0.631], [8.407, 1.22, 0.017], [7.157, 8.571, 0.685], [6.986, 4.773, 2.309], [2.664, 3.839, 7.148], [6.41, 9.805, 4.577], [6.442, 9.405, 7.703], [10.215, 2.409, 5.184], [7.356, 2.391, 4.226], [8.908, 8.751, 9.379], [7.375, 7.471, 3.688], [4.262, 7.815, 0.472], [2.357, 1.08, 4.11], [4.555, 7.742, 3.549], [1.974, 9.479, 1.595], [0.337, 7.271, 5.357], [7.83, 5.793, 9.71]]}}, "run_times": ["melt and quench on the learned potential PET-MAD-S 1.6 (with VASP's single points, to correct its pressure), 5 runs (97 to 102 atoms): 6,349 to 9,918 s each on 4 vCPUs (AMD EPYC).", "r²SCAN+rVV10 relaxation in VASP, 6 runs (97 to 102 atoms): 204 to 315 s each on 16 vCPUs (AMD EPYC, Intel Xeon).", "r²SCAN response to a field in VASP, 4 runs (97 to 102 atoms): 411 to 818 s each on 16 vCPUs (AMD EPYC, Intel Xeon).", "r²SCAN+rVV10 force constants in VASP, 4 runs (97 to 102 atoms): 342 to 481 s each on 16 vCPUs (AMD EPYC, Intel Xeon).", "r²SCAN+rVV10 elastic constants in VASP, 6 runs (97 to 102 atoms): 526 to 938 s each on 16 vCPUs (AMD EPYC).", "HSE06 levels in VASP, 4 runs (97 to 102 atoms): 64 to 105 s each on 16 vCPUs (AMD EPYC, Intel Xeon).", "r²SCAN optical spectrum in VASP, 4 runs (97 to 102 atoms): 527 to 854 s each on 16 vCPUs (AMD EPYC).", "melt and quench on the learned potential PET-MAD-S 1.6 (97 atoms): 3,185 s on 4 vCPUs (Intel Xeon)."]}